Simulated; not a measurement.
{"formula": "Rb3PaPu2S6", "space_group": "C2/m", "property": "orbital make-up of the electronic states", "method": {"name": "r²SCAN+rVV10, with Löwdin's projections of the states", "program": "our DFT code", "known_error": "In our tests on 61 crystals, our DFT code and VASP agreed within 0.05 eV on a centre and 1 point on a share nine times in ten, but another choice of orbitals often changes a share by 10 to 60% of itself, and typically moves a centre by 0.1 eV, or by 0.3 for an early metal's d and 0.7 for a metal's p."}, "notes": ["Our DFT code projects the states on free atoms' orbitals, made orthogonal by Löwdin's method, and our own script averages over energy, so counts and shares are approximate.", "A shell's centre is the mean energy of the middle 80% of its filled states, over all its element's atoms, and its marks are the means around their 10% and 90% points. Its count includes its share of the bonds, so a formally empty shell has one too.", "Energies are from the Fermi level, and states are counted down to −12 eV, or −17 for Rb 4p, Pa 6d, Pu 6d and S 3p. A shell may have gaps between its marks, so its centre is a mean and needn't be a level. Weight in a distant band can pull a mark far out, and the centre too.", "In reality the 5f states of Pa and Pu are much changed by spin–orbit coupling and by correlation, which are left out, so their figures are only a rough guide.", "Densities of states are of both spins, and are converged to about 5%, except beside narrow peaks and in dips. Those at the Fermi level are averaged over about 0.1 eV, so beside a steep edge they take in its tail.", "The empty d shell of Rb isn't projected on, though those of Ca, Sr and Ba are. So the other atoms' figures take in part of that weight, and can read up to about a fifth higher than they would beside one of those three.", "The rest of the states lies in shells that aren't named, such as most elements' outer s, or in no orbital, as between the atoms. Most metals' empty p shells aren't projected on, so their neighbours' counts and shares take in part of that weight.", "The d shells of Pa and Pu are wide enough to take in part of the neighbours' states, so their weight in the filled states and at the Fermi level can be too high.", "These states are calculated without spin–orbit coupling, which would split Rb 4p.", "The remaining notes are on the crystal's structure and ground state.", "Few compounds of Pa have been made, so a missing competing phase is likelier than usual.", "A partly filled 5f shell has several states in r²SCAN, and a calculation can end in one that is up to 0.1 eV per atom above the lowest, with another gap and another ranking of the magnetic orders.", "The ground state's moments on protactinium and plutonium are the spins alone, without the orbital moments that spin–orbit coupling brings. The real moments on protactinium and plutonium, and their order, may be quite different, or they may vanish.", "r²SCAN puts the filled 5f levels of protactinium and plutonium too high and the empty ones too low, which can close a gap, and then makes its magnetic order unreliable.", "r²SCAN+rVV10 can give a metal moments that are too large, or that the real one lacks, and can choose the wrong order."], "caution": "The crystal's structure or ground state is in some doubt; see the notes after the results.", "structure": {"cell": {"a": 7.175, "b": 12.498, "c": 7.967, "beta": 107.62}, "sites": [["Rb", "2a", 0, 0, 0], ["Rb", "4g", 0, 0.3308, 0], ["Pa", "2d", 0, 0.5, 0.5], ["Pu", "4h", 0, 0.1665, 0.5], ["S", "4i", 0.2403, 0, 0.6966], ["S", "8j", 0.227, 0.3381, 0.6967]], "relaxed_in": "r²SCAN+rVV10", "starting_structure": "a calculated one from the Alexandria database"}, "values": {"filled_shells": {"Rb 4p": {"electrons_per_atom": 6.0, "centre_eV": -12.6, "lower_mark_eV": -13.2, "upper_mark_eV": -12.4}, "Pa 6d": {"electrons_per_atom": 2.4, "centre_eV": null, "lower_mark_eV": null, "upper_mark_eV": -3.0}, "Pa 5f": {"electrons_per_atom": 1.8, "centre_eV": -1.53, "lower_mark_eV": -3.8, "upper_mark_eV": -0.3}, "Pu 6d": {"electrons_per_atom": 1.8, "centre_eV": null, "lower_mark_eV": null, "upper_mark_eV": -3.0}, "Pu 5f": {"electrons_per_atom": 5.5, "centre_eV": -0.92, "lower_mark_eV": -2.2, "upper_mark_eV": -0.3}, "S 3p": {"electrons_per_atom": 4.7, "centre_eV": -3.92, "lower_mark_eV": -5.0, "upper_mark_eV": -3.2}}, "states_at_the_fermi_level_per_eV_per_atom": 0.65, "mean_states_per_eV_per_atom_in_ranges_from_the_fermi_level": {"−1.5 to 0 eV": 0.66, "−0.3 to 0 eV": 0.29, "0 to 0.3 eV": 0.38, "0 to 1.5 eV": 1.04}, "shares_at_the_fermi_level_percent": {"Pu 5f": 77, "Pa 5f": 9, "Pu 6d": 5, "Pa 6d": 4, "S 3p": 2, "the rest": 3}, "states_at_the_fermi_level_per_eV_per_atom_of_its_element": {"Pa 6d": 0.32, "Pa 5f": 0.73, "Pu 6d": 0.19, "Pu 5f": 3.01, "S 3p": 0.025}}, "ground_state": {"method": "r²SCAN+rVV10", "program": "our DFT code", "energy_above_hull_meV_per_atom": 0, "magnetic_order": "ferromagnetic", "kind_of_order_is_decided_in_this_method": false}, "notes_on_the_results": {"notes": ["Part of Pa 6d lies far down, among the s bands, which pull its lower mark down to −13.8 eV, and can pull its centre too, which comes out at −5.66 eV, so neither is given as a value.", "Part of Pu 6d lies far down, among the s bands, which pull its lower mark down to −13.8 eV, and can pull its centre too, which comes out at −5.87 eV, so neither is given as a value.", "Within 1.5 eV of the Fermi level the density of states, per eV and atom and averaged over about 0.1 eV, is highest (2.11) at +1.25 eV. Within 1.5 eV of the Fermi level it is lowest (0.15) at −0.20 eV.", "The remaining notes are on the crystal's structure and ground state.", "The magnetic order is undecided, since the lowest states are too close to rank with confidence."]}, "run_times": {"this_property": ["Our DFT code, r²SCAN+rVV10 single point with density of states (12 atoms, 180 k-points, 1,089-point k-mesh for the density of states, spin-polarised): 16 min on 16 vCPUs (Intel Xeon)."]}}